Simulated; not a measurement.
{"fragment": "WOF4", "formula": "WOF4", "covered_by": "Cl*, 8 in the cell, or 6.4 a nm²", "face": "tetragonal WSi₂(112)", "about": "Part of a network of reactions for the thermal atomic layer deposition of WSi2 on itself. The slab was cut from the crystal at rev-vdW-DF2's lattice (a = 3.226, c = 7.858 Å), and is 8.4 Å thick, with its lowest 57% of atoms held and Si outermost. In rev-vdW-DF2 it had the lowest surface energy of 19 endings of 9 low-index faces that aren't polar, each in its smallest cell, at chemical potentials midway between those of the film's equilibria with its two neighbouring solids. In rev-vdW-DF2's tests of this slab with Cl, CO and an adatom, a finer k-mesh than the energies' moved an energy of adsorption by up to 0.005 eV (0.3%), a wider cell (where the site was the same) by 0.04 eV (2.4%), and more held layers by 0.09 eV (5.5%), where the percentages are of those energies' mean size. Its outer atoms shift off their symmetric places, in patterns that lie within 0.02 eV a cell of one another. The film is taken to be this form of the crystal, though it may grow in another, or be amorphous.", "method": "Plane-wave PAW DFT in our DFT code. rev-vdW-DF2 made the structures and vibrations, from starts that learned potentials proposed, and r²SCAN+rVV10, optB88-vdW and RPBE are single points on those structures. optB88-vdW is close kin to rev-vdW-DF2, so their agreement shows little. RPBE has no dispersion, so it binds large fragments too weakly, to the slab and to each other. A star marks what is adsorbed. Energies are electronic, with no zero-point energy unless they say so. PET-MAD ran with D3 dispersion. The slab is W24Si60, with its lowest 48 atoms held, in a cell of 1.24 nm² by 27.5 Å, with a dipole correction. Its k-mesh is 2×2 shifted for structures and 3×3 for energies, which are extrapolated from a Gaussian smearing of 0.2 eV. Each energy had a search for lower electronic states. rev-vdW-DF2's also tested for a magnet, and the other methods have spin only where it found one. In a bond or a structure the slab's atoms are marked (s) and the layer's (l), and z is from the slab's highest atom under the layer alone. Atoms count as bonded within 1.22 times the sum of their covalent radii plus 0.1 Å, and hollows of different stacking aren't told apart. Wavenumbers are with the slab held still, so by the reduced mass the stretch of a bond to one of its atoms is too low, by up to about half where that atom is much the lighter. The layer is held still too, so the stretch of a heavy atom's bond to one of its light atoms can be several times too low. The layer's copies are spectators, and whatever the equation names is added to them. Every structure has that same count, which stay whole on the slab but are arranged anew, and its energy is taken against the layer alone, as its own search arranged it, which needn't be the lowest way. What is added can squeeze the spectators into the rest of a small cell, which can cost more than on a wide face at this coverage. Only a metal atom that is added, bare or in a complex, may bond to spectators, and not if one of its ligands is their like. Any other bond to one counts as another species, and so as another step. Whether such a layer would form, or last at a process's temperature, isn't tested here.", "the_layer_alone_in_rev-vdW-DF2": {"copies_by_their_bonds": {"Cl to 1 Si": 6, "Cl to 1 Si and 1 W": 2}, "it_rebuilds_the_face": "It moves atoms of the slab by up to about 1.3 Å."}, "known_errors": ["Against 9 binding energies of H, O and small molecules on Ru, Rh and Ir, derived from measurements, the mean absolute error was 0.33 eV (29% of the mean size) in rev-vdW-DF2, 0.49 (43%) in r²SCAN+rVV10, 0.33 (29%) in optB88-vdW and 0.29 (25%) in RPBE. In rev-vdW-DF2, all of them were too strong. RPBE's error is mostly that of NH₃ and two alkanes, which it binds too weakly or not at all. In rev-vdW-DF2, 7 differences between them of over 0.2 eV (0.61 on average) were 25% off, and 100% had the right sign. So rev-vdW-DF2 missed our pass mark (0.2 eV and 25%, with differences under 50% off and 85% right in sign). Trends between faces are barely tested. No measured case had a halogen, a precursor or a large ligand, or was on Mo or a compound.", "In all 26 whole reactions that were checked against tabulated enthalpies (of metal halides, carbonyls and RuO₄), all four methods put the way from the gaseous precursor to the film too far uphill, by a mean 1.6 to 1.9 eV a molecule (47% to 57% of the mean size). Their spread doesn't show this error, and how it's shared among the steps is unknown.", "That check is of clean faces. Among spectators only two values were checked, water's binding among O on Ru and CO's barrier to burning among O on Rh (with 0.44 of a layer, against the measured 0.5), and the mean absolute error was 0.18 eV (20% of the mean size) in rev-vdW-DF2, 0.33 (37%) in r²SCAN+rVV10, 0.18 (21%) in optB88-vdW and 0.27 (30%) in RPBE. These are too few for a pass.", "A lower arrangement may exist. A fragment that is no step's reactant has seldom had such a start.", "Of 161 random states and tops on covered faces, a search twice as long from another seed found one lower by over 0.1 eV for 29 (18%), by 1.12 eV at most, and only a higher one for 25. It found one for 1 of the 2 that had none.", "In 14 random cases with no spin in the narrower cells, VASP's r²SCAN+rVV10 gave the saddles' heights over their two ends within 0.008 eV of this program's on average (1.0% of their mean size), and 0.04 eV at worst."], "search": "The learned potential PET-MAD relaxed 112 starts, and then 64 changes to the lowest. The starts brought the free molecule down onto the layer or into a hole in it, or took its poses from the clean face, so a lower form may lie behind a barrier. Some were set aside, as it broke up (10 starts); a spectator rose out of contact with the slab (4 starts); one of the slab's atoms left its site (2 starts). Another learned potential relaxed the lowest again. DFT relaxed 5 of the proposed structures.", "reaction": "WOF4(g) → WOF4*", "its_energy_eV": {"covered": {"rev-vdW-DF2": -0.48, "r²SCAN+rVV10": -0.62, "optB88-vdW": -0.65, "RPBE": 0.27, "range": "0.92 eV, 182% of their mean size (0.17 eV without RPBE)", "signs": "differ, but only by RPBE's"}, "clean": {"rev-vdW-DF2": -0.56, "r²SCAN+rVV10": -0.63, "optB88-vdW": -0.69, "RPBE": -0.02}}, "rise_from_the_clean_face_eV": {"rev-vdW-DF2": 0.08, "r²SCAN+rVV10": 0.01, "optB88-vdW": 0.05, "RPBE": 0.29, "range": "0.28 eV, 260% of their mean size (0.07 eV without RPBE)", "signs": "too near zero to tell"}, "in_rev-vdW-DF2": {"bonded": "it lies clear of the slab", "bonded_on_the_clean_face": "W to 1 Si", "bonds_to_the_slab_Å": "none, and the nearest contact is 3.03 Å", "own_bonds_Å": {"W1–F2": 1.89, "W1–F3": 1.86, "W1–F4": 1.87, "W1–F5": 1.86, "W1–O6": 1.69}, "bader_charge_e": -0.09, "bader_charges_e": {"W1": 3.09, "F2": -0.65, "F3": -0.59, "F4": -0.61, "F5": -0.6, "O6": -0.74}, "work_function_eV": {"the_layer_alone": 5.46, "with_it": 5.72}, "wavenumbers_cm-1": "22 30 40 52 78 93 154 215 222 238 292 297 313 602 654 660 694 1029", "to_the_nearest_spectators_Å": ["W1–Cl(l) 3.01", "F2–Cl(l) 3.16", "F4–Cl(l) 3.22"], "structure_Å": "W1 0.00 0.00 3.32; F2 -0.12 -0.86 1.65; F3 0.00 1.48 4.45; F4 1.74 0.47 2.83; F5 -1.86 0.11 3.28; O6 0.26 -1.29 4.38; Cl(l) -0.42 2.30 1.44; Cl(l) -2.89 -0.19 0.29; Cl(l) 3.62 -0.25 0.31"}, "notes": ["WOF4* is bound differently on the clean face (W to 1 Si), so the two faces' values are of unlike states."], "doubts": ["Some of these results are doubtful; see the notes after them."], "notes_on_the_results": {"doubts": ["WOF4*, with the layer, moves an atom of the slab by about 1.37 Å, so it doesn't simply lie on the face as that was cut."]}, "run_times": ["a search for a fragment's layers with the learned potential PET-MAD (102 atoms): 2,910 s on 16 vCPUs (AMD EPYC).", "anneals by molecular dynamics, and relaxations with a learned potential, and not DFT (92 atoms): 104 s on one shared H100.", "relaxations with a learned potential, and not DFT, 2 runs (92 to 98 atoms): 1 to 2 s each on one shared H100.", "rev-vdW-DF2 relaxation of a slab in our DFT code, 9 runs (92 to 98 atoms): 60 to 322 s each on 16 vCPUs (AMD EPYC, Intel Xeon).", "rev-vdW-DF2 single point on a slab in our DFT code, with a search for lower electronic states, 4 runs (92 to 98 atoms): 41 to 503 s each on 16 vCPUs (AMD EPYC, Intel Xeon).", "a search for a fragment's poses with the learned potential PET-MAD (90 atoms): 1,081 s on 16 vCPUs (AMD EPYC).", "a search for a fragment's poses among spectators with the learned potential PET-MAD (98 atoms): 638 s on 16 vCPUs (AMD EPYC).", "r²SCAN+rVV10 single point on a slab in our DFT code, with a search for lower electronic states, 2 runs (92 to 98 atoms): 210 to 347 s each on 16 vCPUs (Intel Xeon).", "optB88-vdW single point on a slab in our DFT code, with a search for lower electronic states, 2 runs (92 to 98 atoms): 45 to 55 s each on 16 vCPUs (AMD EPYC, Intel Xeon).", "RPBE single point on a slab in our DFT code, with a search for lower electronic states, 2 runs (92 to 98 atoms): 40 s each on 16 vCPUs (AMD EPYC, Intel Xeon).", "rev-vdW-DF2 force constants of an adsorbate by finite differences in our DFT code (98 atoms): 936 s on 16 vCPUs (Intel Xeon)."]}